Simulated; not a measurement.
{"formula": "Zn2NiIrO6", "space_group": "P2_1/c", "property": "magnetic ground state among collinear orders", "method": {"name": "r²SCAN+U (U = 2.4 eV on Ni)", "program": "dft", "known_error": "On oxides and halides with a U in our tests, it told rightly whether a magnet has a net moment or is an antiferromagnet in 158 of 184, missed measured ordered moments by 0.3 μB on average, and gave an order to 10 of 11 that really have none. Its competing phases and elements may have used one too. Put on one zero, their energies agreed within 0.13 meV per atom in nine of ten, but about one magnetic run in fifty ended in another state."}, "notes": ["The moments are spins alone, and a site's is that within a sphere whose radius is about 0.4 of its atom's shortest bond. That holds only a third to three quarters of a 4d or 5d ion's spin.", "A label such as O1 counts that element's sites, in the structure's order.", "The values with spin–orbit coupling rest on a further run, with no atom moved and the spins started along c. All the others leave it out.", "The ground state's band edges weren't searched for again with spin–orbit coupling, so its gap with that may be too wide. The ground state's two gaps alone don't show whether spin–orbit coupling has inverted the bands.", "With spin–orbit coupling a gap in r²SCAN+U is usually too narrow, unless the bands are inverted, so it needn't be nearer the real one than the gap without.", "The magnetic orders were compared without spin–orbit coupling, which is strong on Ir, and can change which is lowest."], "caution": "Some of these results are doubtful; see the notes after them.", "values": {"magnetic_order": "antiferromagnetic", "kind_of_order_is_decided_in_this_method": true, "net_moment_μB_per_formula_unit": 0.0, "site_moments_μB": {"Ni": [1.65, -1.65], "Ir": [0.97, -0.97], "O1": [0.07, -0.07, 0.04, -0.04], "O2": [0.2, -0.2], "O3": [0.19, -0.19]}, "with_spin_orbit": {"sizes_of_spin_moments_μB": {"Ni": 1.64, "Ir": 0.89, "O": {"from": 0.03, "to": 0.2}}}, "without_it_on_the_same_k_points": {"sizes_of_spin_moments_μB": {"Ni": 1.65, "Ir": 0.97, "O": {"from": 0.04, "to": 0.21}}}, "list_of_orders": [{"order": "the ground state's order (spins opposed in half of the Ir–Ni pairs at 3.65 Å, half at 3.80 Å and all of the Ni–Ni pairs at 5.16 Å)", "energy_meV_per_magnetic_atom": -104}, {"order": "spins opposed in all of the Ir–Ni pairs at 3.65 Å, none at 3.80 Å and none of the Ni–Ni pairs at 5.16 Å", "energy_meV_per_magnetic_atom": -94}, {"order": "Ir opposed to Ni (spins opposed in all of the Ir–Ni pairs at 3.65 Å, all at 3.80 Å and none of the Ni–Ni pairs at 5.16 Å)", "energy_meV_per_magnetic_atom": -89}, {"order": "parallel spins", "energy_meV_per_magnetic_atom": 0}]}, "structure": {"cell": {"a": 5.161, "b": 5.151, "c": 9.124, "beta": 123.65}, "sites": [["Zn", "4e", 0.2296, 0.0335, 0.7422], ["Ni", "2a", 0, 0, 0], ["Ir", "2d", 0.5, 0, 0.5], ["O", "4e", 0.1426, 0.0894, 0.2603], ["O", "4e", 0.2351, 0.6685, 0.0574], ["O", "4e", 0.418, 0.1839, 0.076]], "relaxed_in": "r²SCAN+U (U = 2.4 eV on Ni)", "starting_structure": "a calculated one from the Materials Project"}, "ground_state": {"method": "r²SCAN+U", "program": "dft", "energy_above_hull_meV_per_atom": 74}, "notes_on_the_results": {"notes": ["By their coarse meshes of k-points, the list's energies can be several meV off.", "Spins are opposed in half of the Ir–Ni pairs at 3.65 Å and in half at 3.80 Å.", "This is the lowest state found from 30 collinear starts. The list's distances and energies, per Ni or Ir atom, are from rougher runs with fewer k-points, on one structure close to the final one. With the two compared states relaxed and with the full k-points, this state lies 78 meV per Ni or Ir atom below parallel spins. The list leaves out further states, from −88 up. In the list, the states at −89 and 0 are metals.", "The electrons with a U may settle in several states, and this is the lowest that a search found in this cell.", "The crystal has moments on Ir, which has no U, and in our tests on such compounds the gap in r²SCAN+U was typically a third of HSE06's."]}}